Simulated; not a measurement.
{"material": "amorphous Al₀.₆Si₀.₄O₁.₂₄N₀.₃₁ on 4H-SiC", "family": "amorphous insulators on GaN and silicon carbide", "design": {"channel": "4H-SiC", "host": "Al", "guest": "Si", "share": 0.4, "nitrogen": 0.2}, "what": "one cell of amorphous Al₀.₆Si₀.₄O₁.₂₄N₀.₃₁", "formula": "Al29N15O59Si19", "method": "Quenched from the melt with the learned potential PET-MAD, which also gave the vibrations, and relaxed with its cell in r²SCAN (our DFT code). The gap with vibrations is from one snapshot, so its difference from the gap at rest is noisy. A gap is at Γ. It passes over one filled level for every 20 anions, and up to as many empty ones that are spread over fewer than ten atoms. The optical permittivity is from r²SCAN in VASP.", "check_against_measurements": {"summary": "Barriers for holes were compared with 18 photoemission values from three groups, mostly of simple oxides on GaN. A change of insulator within one group's values was 0.63 eV off, against 1.03 eV for predicting no change, but among the metal oxides alone it was hardly better than predicting no change. Barriers for electrons failed the same check (1.6 eV off, no better than no change), and oxynitrides, the interface's own dipole and the other properties are unchecked.", "properties": {"barrier for holes": {"bar": "missed, with an error in a change of 0.63 eV, where 0.5 was allowed and predicting no change gives 1.03", "least_change_taken_as_resolved": "0.65 eV"}}, "failed": {"barrier for electrons": "an error in a change of 1.63 eV, against a bar of 0.50 and 1.60 for predicting no change"}}, "known_limit": "Against 12 measured cases on GaN and SiC, ten of this method's conduction edges were within about 0.8 eV, as often high as low. MgO's was about 3 eV too low, and that of an oxide of Al and Ti 1.5 eV too high. So a change in the barrier for electrons between insulators was no better than predicting none.", "caveats": ["By our own rule, a cell is partly crystallised if its cations' strongest Bragg peak is over half a perfect crystal's. Glassy ones have 0.15 to 0.4 of it, and some lie between.", "The hybrid's gaps of these glasses can miss those of real films by about 2 eV either way. Silica's is 9.9 eV against a measured 8.9 (Afanas'ev and Stesmans, 2000), and MgO's barriers on GaN are 2.3 eV for holes and 0.1 for electrons, against a measured 1.2 and 2.8 (Supardan and colleagues, 2019)."], "quench_ps": 13.8, "partly_crystallised": false, "density_g_cm3": 2.605, "optical_permittivity_zz": 2.633, "gap_ev": {"r2scan": 4.17, "hse06": 5.109, "dielectric_dependent_pbe0": 7.025, "dielectric_dependent_pbe0_with_vibrations": 6.972}, "cations": {"Al": {"anions_around": 4.207, "median_bond_angstrom": 1.813}, "Si": {"anions_around": 4.105, "median_bond_angstrom": 1.664}}, "largest_force_left_ev_angstrom": 0.034, "structure_from_learned_potential": {"lattice_angstrom": [[11.709, 0.0, 0.0], [0.0, 11.709, 0.0], [0.0, 0.0, 11.709]], "sites_fractional": [["Al", 0.7524, 0.434, 0.6098], ["O", 0.2066, 0.1276, 0.5814], ["O", 0.5898, 0.1647, 0.6764], ["O", 0.4967, 0.5854, 0.5228], ["Si", 0.6288, 0.2637, 0.0906], ["Al", 0.1502, 0.9234, 0.3335], ["O", 0.1243, 0.7618, 0.8947], ["Si", 0.9208, 0.7893, 0.3674], ["Si", 0.8162, 0.2171, 0.2709], ["Al", 0.1014, 0.6943, 0.772], ["Si", 0.3882, 0.8722, 0.1661], ["O", 0.1783, 0.3577, 0.5816], ["O", 0.2036, 0.9447, 0.9755], ["O", 0.4222, 0.2952, 0.5762], ["O", 0.1439, 0.098, 0.8302], ["Al", 0.6989, 0.626, 0.9965], ["Al", 0.8315, 0.8892, 0.8396], ["O", 0.3617, 0.1521, 0.7483], ["Al", 0.0073, 0.4922, 0.7989], ["Si", 0.3624, 0.6266, 0.5046], ["N", 0.966, 0.9327, 0.9004], ["Si", 0.4987, 0.6953, 0.1725], ["N", 0.4571, 0.7934, 0.278], ["N", 0.2981, 0.6439, 0.3797], ["O", 0.0535, 0.8447, 0.1036], ["O", 0.5527, 0.1543, 0.4493], ["O", 0.887, 0.7158, 0.2464], ["Si", 0.0122, 0.3821, 0.2532], ["O", 0.074, 0.9743, 0.4776], ["N", 0.268, 0.8732, 0.4412], ["O", 0.3148, 0.405, 0.7439], ["O", 0.5049, 0.4006, 0.3546], ["O", 0.2482, 0.2249, 0.4014], ["Al", 0.0448, 0.3908, 0.4946], ["O", 0.9269, 0.4836, 0.9224], ["O", 0.2862, 0.546, 0.5789], ["O", 0.3732, 0.2552, 0.1988], ["O", 0.9999, 0.3581, 0.7347], ["O", 0.8488, 0.9046, 0.3759], ["Al", 0.5906, 0.5067, 0.4277], ["Si", 0.7575, 0.6618, 0.494], ["O", 0.5274, 0.3407, 0.8413], ["N", 0.7978, 0.165, 0.4084], ["Si", 0.9958, 0.6474, 0.5877], ["Al", 0.2805, 0.2522, 0.5447], ["Al", 0.7329, 0.0989, 0.7024], ["O", 0.4147, 0.6064, 0.7746], ["Al", 0.686, 0.8551, 0.6295], ["Al", 0.4601, 0.2563, 0.7289], ["Si", 0.0826, 0.8713, 0.9676], ["N", 0.7086, 0.5913, 0.3713], ["O", 0.2847, 0.4369, 0.2533], ["O", 0.3572, 0.4887, 0.9545], ["O", 0.3873, 0.7438, 0.5843], ["Al", 0.8031, 0.6717, 0.7464], ["O", 0.1237, 0.0633, 0.2902], ["O", 0.0991, 0.2731, 0.2191], ["Al", 0.242, 0.0758, 0.7173], ["Al", 0.7556, 0.63, 0.2287], ["O", 0.9759, 0.6566, 0.0557], ["O", 0.8948, 0.1303, 0.2008], ["O", 0.1307, 0.6429, 0.2074], ["O", 0.0978, 0.7486, 0.6194], ["Al", 0.4332, 0.4143, 0.2169], ["Al", 0.3623, 0.8927, 0.5685], ["O", 0.6225, 0.5146, 0.9297], ["Al", 0.122, 0.1242, 0.4462], ["Al", 0.41, 0.1421, 0.1026], ["N", 0.9566, 0.6301, 0.732], ["O", 0.8836, 0.3387, 0.2827], ["O", 0.3104, 0.1495, 0.9936], ["O", 0.5321, 0.3752, 0.0977], ["Si", 0.0293, 0.7238, 0.1672], ["O", 0.6918, 0.7822, 0.4998], ["Si", 0.9282, 0.529, 0.05], ["O", 0.7145, 0.303, 0.9919], ["Al", 0.4978, 0.675, 0.6728], ["Al", 0.1924, 0.5478, 0.3026], ["N", 0.0761, 0.4563, 0.3556], ["Si", 0.8862, 0.2822, 0.752], ["Si", 0.883, 0.237, 0.5022], ["O", 0.6933, 0.2473, 0.2126], ["O", 0.8696, 0.3776, 0.5267], ["Al", 0.9925, 0.089, 0.904], ["O", 0.7938, 0.5511, 0.0981], ["Al", 0.5289, 0.2984, 0.4674], ["Al", 0.6783, 0.3761, 0.8694], ["O", 0.6352, 0.3925, 0.5222], ["Al", 0.2441, 0.2909, 0.2683], ["N", 0.7419, 0.5892, 0.6211], ["Al", 0.1512, 0.8791, 0.5596], ["O", 0.5853, 0.7826, 0.7101], ["N", 0.7683, 0.3655, 0.7493], ["O", 0.4334, 0.7755, 0.0728], ["O", 0.9968, 0.446, 0.1317], ["Al", 0.7821, 0.0159, 0.4415], ["O", 0.8498, 0.188, 0.639], ["O", 0.4657, 0.5653, 0.1895], ["Si", 0.5677, 0.0778, 0.5614], ["O", 0.6399, 0.6898, 0.1328], ["O", 0.815, 0.8183, 0.7051], ["O", 0.8973, 0.1861, 0.8471], ["N", 0.1717, 0.5479, 0.7829], ["Si", 0.3204, 0.5198, 0.8268], ["O", 0.0642, 0.5272, 0.5724], ["O", 0.4704, 0.9855, 0.5772], ["N", 0.9074, 0.697, 0.4817], ["Al", 0.4938, 0.4355, 0.9621], ["O", 0.7421, 0.0028, 0.8103], ["O", 0.2581, 0.8469, 0.2288], ["Al", 0.0421, 0.1329, 0.179], ["O", 0.0492, 0.8105, 0.3191], ["O", 0.766, 0.7096, 0.892], ["O", 0.5507, 0.1576, 0.0613], ["Si", 0.2117, 0.4662, 0.6595], ["O", 0.2486, 0.9271, 0.6669], ["Si", 0.3244, 0.7797, 0.3409], ["Si", 0.1948, 0.0848, 0.9674], ["N", 0.0729, 0.1211, 0.0322], ["O", 0.4035, 0.003, 0.1542], ["N", 0.6977, 0.0058, 0.5721], ["N", 0.0189, 0.2342, 0.471]]}, "structure_after_r2scan": {"lattice_angstrom": [[11.513, 0.08, -0.051], [0.08, 11.746, -0.003], [-0.051, -0.003, 11.645]], "sites_fractional": [["Al", 0.7556, 0.4369, 0.6078], ["O", 0.195, 0.1175, 0.5753], ["O", 0.5901, 0.1672, 0.6905], ["O", 0.5011, 0.5813, 0.5248], ["Si", 0.6289, 0.2626, 0.0843], ["Al", 0.1493, 0.9223, 0.3343], ["O", 0.1243, 0.7604, 0.8957], ["Si", 0.9177, 0.7925, 0.3695], ["Si", 0.8153, 0.217, 0.2687], ["Al", 0.1007, 0.691, 0.7734], ["Si", 0.3857, 0.8732, 0.1633], ["O", 0.1783, 0.35, 0.5874], ["O", 0.1982, 0.9472, 0.9756], ["O", 0.4255, 0.3086, 0.5719], ["O", 0.134, 0.0949, 0.8243], ["Al", 0.7036, 0.6325, 0.9973], ["Al", 0.823, 0.8735, 0.8482], ["O", 0.3425, 0.176, 0.7151], ["Al", 0.0071, 0.486, 0.8013], ["Si", 0.3651, 0.6253, 0.5071], ["N", 0.9581, 0.929, 0.9043], ["Si", 0.4974, 0.6961, 0.1689], ["N", 0.4595, 0.7945, 0.2749], ["N", 0.3011, 0.6459, 0.3806], ["O", 0.0535, 0.8461, 0.1055], ["O", 0.5491, 0.1509, 0.4597], ["O", 0.883, 0.72, 0.2477], ["Si", 0.0143, 0.3811, 0.2519], ["O", 0.0697, 0.9689, 0.4719], ["N", 0.2719, 0.8732, 0.4443], ["O", 0.3224, 0.4037, 0.745], ["O", 0.5109, 0.3982, 0.3496], ["O", 0.2558, 0.2223, 0.4075], ["Al", 0.0486, 0.3873, 0.4919], ["O", 0.9241, 0.4901, 0.9238], ["O", 0.2886, 0.5405, 0.5755], ["O", 0.3747, 0.2527, 0.1938], ["O", 0.005, 0.3442, 0.7536], ["O", 0.8435, 0.9079, 0.3776], ["Al", 0.593, 0.5042, 0.4253], ["Si", 0.7514, 0.6677, 0.4953], ["O", 0.5277, 0.3512, 0.8422], ["N", 0.7934, 0.1693, 0.407], ["Si", 0.9969, 0.6447, 0.5875], ["Al", 0.286, 0.2388, 0.5597], ["Al", 0.7391, 0.0975, 0.7229], ["O", 0.422, 0.6017, 0.7738], ["Al", 0.6883, 0.8617, 0.6411], ["Al", 0.4492, 0.2804, 0.7272], ["Si", 0.0791, 0.8697, 0.9683], ["N", 0.7055, 0.5965, 0.372], ["O", 0.2882, 0.4349, 0.2557], ["O", 0.3557, 0.4943, 0.9571], ["O", 0.3921, 0.7407, 0.5888], ["Al", 0.8015, 0.672, 0.7437], ["O", 0.127, 0.0617, 0.2866], ["O", 0.1033, 0.2713, 0.2196], ["Al", 0.2333, 0.0744, 0.7123], ["Al", 0.7543, 0.6332, 0.2303], ["O", 0.976, 0.6599, 0.0595], ["O", 0.8948, 0.1282, 0.2006], ["O", 0.1342, 0.6435, 0.2079], ["O", 0.0996, 0.7461, 0.62], ["Al", 0.4359, 0.4139, 0.2138], ["Al", 0.3671, 0.8898, 0.5747], ["O", 0.6282, 0.5211, 0.9303], ["Al", 0.1229, 0.1232, 0.4393], ["Al", 0.4087, 0.1414, 0.0944], ["N", 0.9568, 0.6237, 0.7306], ["O", 0.8817, 0.3396, 0.2747], ["O", 0.3073, 0.1476, 0.9823], ["O", 0.5339, 0.3759, 0.0948], ["Si", 0.0304, 0.7274, 0.1722], ["O", 0.6857, 0.7884, 0.5071], ["Si", 0.9313, 0.5322, 0.0529], ["O", 0.7189, 0.303, 0.989], ["Al", 0.5099, 0.6686, 0.6728], ["Al", 0.1956, 0.5474, 0.3032], ["N", 0.0774, 0.4567, 0.355], ["Si", 0.8835, 0.2786, 0.7484], ["Si", 0.8832, 0.2398, 0.4987], ["O", 0.6896, 0.2436, 0.2089], ["O", 0.8774, 0.381, 0.5281], ["Al", 0.9781, 0.0828, 0.903], ["O", 0.7953, 0.5534, 0.1017], ["Al", 0.5325, 0.2971, 0.4655], ["Al", 0.6814, 0.3816, 0.869], ["O", 0.6423, 0.3898, 0.5176], ["Al", 0.2501, 0.2888, 0.2739], ["N", 0.7365, 0.5908, 0.6206], ["Al", 0.1511, 0.8786, 0.5599], ["O", 0.5951, 0.7753, 0.7195], ["N", 0.772, 0.3715, 0.7486], ["O", 0.4275, 0.7752, 0.0692], ["O", 0.0043, 0.4456, 0.1292], ["Al", 0.7794, 0.0209, 0.4459], ["O", 0.852, 0.1919, 0.6333], ["O", 0.4674, 0.5654, 0.1831], ["Si", 0.5699, 0.0804, 0.5765], ["O", 0.6402, 0.6947, 0.1301], ["O", 0.8245, 0.8156, 0.7045], ["O", 0.8685, 0.1663, 0.832], ["N", 0.1741, 0.5447, 0.7825], ["Si", 0.323, 0.5207, 0.826], ["O", 0.0687, 0.523, 0.5742], ["O", 0.4745, 0.9839, 0.5932], ["N", 0.906, 0.698, 0.4828], ["Al", 0.4967, 0.4461, 0.9638], ["O", 0.7248, 0.981, 0.8114], ["O", 0.257, 0.8496, 0.2307], ["Al", 0.043, 0.1344, 0.1763], ["O", 0.0479, 0.8091, 0.3171], ["O", 0.7711, 0.7184, 0.8939], ["O", 0.5498, 0.1589, 0.0491], ["Si", 0.2107, 0.4648, 0.656], ["O", 0.249, 0.9253, 0.6708], ["Si", 0.328, 0.7809, 0.3424], ["Si", 0.187, 0.0864, 0.9618], ["N", 0.0641, 0.1283, 0.0255], ["O", 0.4019, 0.0031, 0.1479], ["N", 0.7039, 0.0109, 0.5822], ["N", 0.0187, 0.2347, 0.46]]}, "run_times": ["r²SCAN and HSE06 on the channel's crystal in our DFT code (8 atoms): 8 s on 16 vCPUs (Intel Xeon).", "melt, quench and vibrations of the glass with PET-MAD, 6 runs (122 atoms): 1,473 to 1,569 s each on 4 vCPUs (Intel Xeon).", "r²SCAN relaxation of the glass in our DFT code, 6 runs (122 atoms): 117 to 403 s each on 16 vCPUs (AMD EPYC, Intel Xeon).", "levels of the glass in our DFT code, once with HSE06 and twice with dielectric-dependent PBE0, 6 runs (122 atoms): 204 to 504 s each on 16 vCPUs (Intel Xeon).", "melt and quench of the insulator on the channel with PET-MAD, 10 runs (294 atoms): 1,216 to 2,300 s each on 16 vCPUs (AMD EPYC, Intel Xeon).", "r²SCAN relaxation of the stack in our DFT code, 10 runs (390 atoms): 156 to 381 s each on 16 vCPUs (AMD EPYC, Intel Xeon)."]}